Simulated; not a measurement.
{"conductor": "NiSi2 (fluorite)", "boundary": "Σ59 (7-13)[11-2] symmetric tilt boundary", "disorientation_deg": 46.0, "series": ["The resistance of grain boundaries in NiSi2 (fluorite): symmetric tilt about [11-2]", "The resistance of the Σ59 (7-13)[11-2] symmetric tilt boundary in cubic conductors"], "method": "Landauer transmission at zero bias between two semi-infinite perfect crystals, from plane-wave PAW DFT in our DFT code, in r²SCAN, PBEsol and LAK (the meta-GGA of Lebeda, Aschebrock and Kümmel), all on one structure. The junction's potential comes from a slab of 206 atoms, with about 15 Å or more of each crystal, k-points that span 57 Å or more, Fermi–Dirac occupations at 300 K and no search for lower electronic states. Each crystal's potential comes from a bulk run of its own. The plane waves fade out smoothly around 480 eV in r²SCAN, 360 eV in PBEsol and 570 eV in LAK. The conductance per area, G, is averaged over the electrons' energies at 300 K, with the atoms at rest, and is summed over 985 inequivalent k-points in r²SCAN, which the program refined. With G₁ and G₂ the perfect crystals' ballistic conductances, the specific resistance is 1/G − (1/G₁ + 1/G₂)/2, a formula that takes the arriving electrons' directions to be randomised. 1 fΩ m² is 10⁻¹⁵ Ω m². In r²SCAN, PBEsol and LAK we left out the program's second self-consistent run, at 300 K and on refined k-points.", "structure_found_by": "The clean boundary is flat, ordered and at 0 K. 2,878 trials on interatomic potentials, ranked by the learned potential PET-MAD, proposed its forms, at the crystal's own composition. r²SCAN relaxed the best in a periodic bicrystal, whose boundaries are about 12 Å apart, and this is the lowest that ended soundly, or the simplest that ties with it. It was then set between two perfect crystals at r²SCAN's lattice, which were held at the offset of that bicrystal's grains, and r²SCAN relaxed the 19 Å between them again, in a slab with about 7 Å or more of each.", "tests": "On 15 ordered grain boundaries in 11 conductors, 25 Å of each crystal in the slab changed the resistance by at most 0.5%. Relaxing a region about 10 Å thicker around each of those boundaries changed its resistance by at most 2%. As a second code, SIESTA with TBtrans repeated 200 of our smaller ordered boundaries in PBEsol, on the same structures and by the same formula. Of those, 95 had a guest, and 183 were drawn at random. It gave no result on 2 more. Our DFT code's whole resistance differed from SIESTA's by a median 1.3%, and by at most 20%.", "lab_check": "We found no usable measurement of the resistance of a boundary or fault in such a compound. On elemental metals' clean boundaries this method missed its lab check, as in earlier studies, since real polycrystals resisted up to several times as much.", "results": {"r²SCAN": {"specific_resistance_fOhm_m2": 3.99, "conductance_per_fOhm_m2": 0.1705, "perfect_crystal's_ballistic_conductance_per_fOhm_m2": 0.534, "percent_of_channels_reflected": 68.1, "program's_estimate_of_the_k_sum's_error_in_the_conductance_percent": 0.8}, "PBEsol": {"specific_resistance_fOhm_m2": 3.25, "conductance_per_fOhm_m2": 0.2002, "perfect_crystal's_ballistic_conductance_per_fOhm_m2": 0.573, "percent_of_channels_reflected": 65.1, "program's_estimate_of_the_k_sum's_error_in_the_conductance_percent": 0.8}, "LAK": {"specific_resistance_fOhm_m2": 4.55, "conductance_per_fOhm_m2": 0.154, "perfect_crystal's_ballistic_conductance_per_fOhm_m2": 0.515, "percent_of_channels_reflected": 70.1, "program's_estimate_of_the_k_sum's_error_in_the_conductance_percent": 0.8}}, "range_across_methods_as_percent_of_their_mean": 33.1, "resistivity_that_one_such_boundary_across_a_line_every_10_nm_would_add_uOhm_cm": {"r²SCAN": 39.9, "PBEsol": 32.5, "LAK": 45.5}, "copper_calculated_likewise": {"boundary": "Σ5 (210)[001] symmetric tilt boundary", "specific_resistance_fOhm_m2": {"r²SCAN": 0.142, "PBEsol": 0.14, "LAK": 0.146}, "this_boundary's_over_that": {"r²SCAN": 28, "PBEsol": 23, "LAK": 31}}, "the_boundary": {"about": "In r²SCAN, for the clean boundary in the periodic bicrystal. A bond joins unlike atoms within 2.92 Å. An atom is disturbed if its neighbours lie, as a root mean square, over a tenth of the shortest bond from their places in either grain.", "lattice_constants_A": [5.386, 5.386, 5.386], "energy_J_m2": 1.081, "excess_volume_A3_per_A2": 0.38, "repeat's_area_A2": 55.7, "the_boundary's_plane_is": "no mirror or glide plane", "disturbed_atoms_per_nm2": 52.1, "net_bonds_missing_per_nm2": 12.6, "shortest_distances_A": {"bicrystal": {"Ni–Ni": 2.6, "Ni–Si": 2.2, "Si–Si": 2.37}, "bulk": {"Ni–Ni": 3.81, "Ni–Si": 2.33, "Si–Si": 2.69}}}, "its_electrons": {"method": "r²SCAN", "percent_reflected_at_0.15_eV_below_the_Fermi_level_at_it_and_0.15_eV_above": [68, 68, 66], "least_and_most_Bader_charge_e": {"between_the_crystals": {"Si": [0.15, 0.58], "Ni": [-1.06, -0.59]}, "in_the_lower_crystal": {"Ni": -0.99, "Si": 0.49}}}, "structure": {"repeat_in_the_plane_A": [[6.5966, 0.0, 0.0], [1.0994, 8.4449, 0.0]], "lower_crystal": {"fills_the_heights_below_A": 2.95, "vectors_A": [[-6.5966, 0.0, 0.0], [-1.0994, -8.4449, 0.0], [-1.0994, 3.5783, 0.7012]], "atoms_A": [["Ni", 2.329, -4.494, 1.46], ["Si", 2.329, -2.776, 3.038], ["Si", 2.329, 0.659, 6.193]]}, "atoms_between_A": [["Si", 3.421, 5.666, 3.025], ["Si", 2.321, 3.236, 3.373], ["Ni", 5.614, 6.25, 3.559], ["Si", 1.215, 0.804, 3.729], ["Si", 1.213, 6.819, 4.081], ["Ni", 3.405, 1.381, 4.27], ["Si", 6.699, 4.387, 4.43], ["Si", 5.602, 1.96, 4.783], ["Ni", 2.304, 4.949, 4.943], ["Si", 5.602, 7.965, 5.136], ["Si", 4.492, 5.549, 5.475], ["Ni", 0.099, 0.1, 5.645], ["Si", 3.378, 3.097, 5.851], ["Si", 2.284, 0.676, 6.196], ["Ni", 5.57, 3.691, 6.343], ["Si", 2.296, 6.682, 6.509], ["Si", 1.179, 4.237, 6.861], ["Ni", 4.483, 7.266, 7.047], ["Si", 6.675, 1.829, 7.211], ["Si", 6.685, 7.838, 7.58], ["Ni", 2.259, 2.384, 7.794], ["Si", 5.551, 5.403, 7.938], ["Si", 4.459, 2.972, 8.27], ["Ni", 1.165, 5.964, 8.363], ["Si", 3.38, 0.513, 8.646], ["Si", 3.352, 6.54, 8.988], ["Ni", 5.58, 1.138, 9.093], ["Si", 2.214, 4.139, 9.342], ["Si", 1.148, 1.667, 9.737], ["Ni", 4.423, 4.677, 9.828], ["Si", 1.184, 7.666, 10.031], ["Si", 6.646, 5.232, 10.308], ["Ni", 3.378, 8.237, 10.513], ["Si", 5.598, 2.832, 10.7], ["Si", 4.508, 0.28, 11.001], ["Ni", 1.147, 3.449, 11.271], ["Si", 3.32, 3.989, 11.736], ["Ni", 6.582, 6.861, 11.787], ["Si", 4.346, 6.354, 11.796], ["Si", 2.316, 1.526, 12.008], ["Si", 4.585, 2.097, 12.724], ["Ni", 3.012, 7.905, 13.068], ["Si", 6.444, 5.053, 13.209], ["Si", 7.456, 7.481, 13.709], ["Ni", 4.187, 4.437, 13.776], ["Si", 0.922, 1.404, 13.964], ["Si", 1.925, 3.918, 14.176], ["Ni", 5.337, 0.973, 14.565], ["Si", 3.089, 6.309, 14.633], ["Si", 3.108, 0.29, 14.909], ["Ni", 0.891, 5.734, 15.269], ["Si", 4.217, 2.786, 15.389], ["Si", 5.281, 5.178, 15.662], ["Ni", 2.007, 2.197, 15.862], ["Si", 6.405, 7.643, 16.029], ["Si", 6.4, 1.673, 16.436], ["Ni", 4.213, 7.062, 16.579], ["Si", 0.912, 4.037, 16.776], ["Si", 2.023, 6.484, 17.106], ["Ni", 5.299, 3.52, 17.339], ["Si", 2.028, 0.477, 17.419], ["Si", 3.109, 2.92, 17.781], ["Ni", 7.521, 8.357, 17.968], ["Si", 4.221, 5.371, 18.164], ["Si", 5.322, 7.785, 18.489], ["Ni", 2.032, 4.773, 18.696], ["Si", 5.329, 1.772, 18.853], ["Si", 6.429, 4.218, 19.21], ["Ni", 3.129, 1.2, 19.364], ["Si", 0.941, 6.644, 19.546], ["Si", 0.941, 0.623, 19.886], ["Ni", 5.342, 6.083, 20.087], ["Si", 2.051, 3.059, 20.256], ["Si", 3.15, 5.492, 20.602], ["Ni", 6.45, 2.485, 20.769], ["Si", 4.252, 7.936, 20.955], ["Si", 4.248, 1.913, 21.295], ["Ni", 2.059, 7.356, 21.464]], "upper_crystal": {"fills_the_heights_above_A": 21.559, "vectors_A": [[6.5966, 0.0, 0.0], [1.0994, 8.4449, 0.0], [1.0994, -3.5783, 0.7012]], "atoms_A": [["Ni", 5.367, 12.938, 13.758], ["Si", 5.367, 11.221, 15.336], ["Si", 5.367, 7.786, 18.491]]}}, "run_times": ["r²SCAN relaxation between two leads, in our DFT code (138 atoms): 105 s on 32 vCPUs (AMD EPYC).", "r²SCAN transmission in our DFT code (206 atoms): 5,574 s on 32 vCPUs (AMD EPYC).", "PBEsol transmission in our DFT code (206 atoms): 2,560 s on 32 vCPUs (AMD EPYC).", "LAK transmission in our DFT code, in which at least one calculation stopped for want of memory (206 atoms): 537 s on 32 vCPUs (AMD EPYC).", "LAK transmission in our DFT code (206 atoms): 379 s on one H100."]}